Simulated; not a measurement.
{"formula": "LiI", "space_group": "P6_3/mmc", "property": "relaxed structure and formation energy", "method": {"name": "r²SCAN+rVV10", "program": "our DFT code"}, "notes": ["A learned potential took the relaxation's first steps, and DFT finished it. No distortion of lower symmetry was looked for, except any that an order of spins or orbitals brings, so the crystal may be unstable against one.", "The values with spin–orbit coupling rest on a further run, with no atom moved. All the others leave it out. In our tests on six compounds, our DFT code and VASP differed by 0.01 eV per atom on average in the coupling's effect on the formation energy.", "The hull is built from a list of measured and predicted phases of these elements, in the same method. Most of those were relaxed by a learned potential and then loosely by DFT, which in a few left the potential's cell as it was.", "The formation energy is relative to bcc Li and solid I₂.", "The gap of a halide in r²SCAN+rVV10 is typically 25 to 35% too narrow, by our tests.", "With spin–orbit coupling a gap in r²SCAN+rVV10 is usually too narrow, so it needn't be nearer the real one than the gap without."], "values": {"formation_energy_eV_per_atom": -1.364, "energy_above_hull_meV_per_atom": 0, "cohesive_energy_eV_per_atom": 2.9, "band_gap_eV": 5.1, "gap_is_direct": false, "least_direct_gap_eV": 5.18, "density_g_per_cm3": 4.21, "volume_Å3_per_atom": 26.4, "magnetic_order": "none", "formation_energy_with_spin_orbit_eV_per_atom": -1.349, "band_gap_with_spin_orbit_eV": 4.76, "least_direct_gap_with_spin_orbit_eV": 4.84, "dimensions_of_bonding": 3, "is_polar": false, "nearest_neighbours_Å": {"Li–I": 2.98}, "neighbours": {"Li": "6 I at 2.98 Å [LiI₆ octahedron]", "I": "6 Li at 2.98 Å"}, "shortest_distances_of_other_pairs_Å": {"Li–Li": 3.46}, "lowest_mixture_of_other_formulas": [{"formula": "LiI3", "space_group": "R-3m", "share_of_atoms": 0.667, "formation_energy_eV_per_atom": -0.641, "structure_is_from": "OQMD"}, {"formula": "Li", "share_of_atoms": 0.333}], "energy_above_that_mixture_meV_per_atom": -936}, "measured": ["Measured on LiI (NaCl structure, Fm-3m): band gap 6.1 eV.", "Measured on LiI (rock salt, Fm-3m): band gap 6.1 eV (mostly low-temperature values).", "Measured on LiI (Fm-3m): band gap 6.4 eV.", "Measured on LiI (Fm-3m): cohesive energy 128 kcal/mol (six-coordinate structure).", "Measured on LiI (NaCl structure, Fm-3m): cohesive energy 2.77 eV per atom.", "Measured on LiI (Fm-3m): cohesive energy 544 kJ/mol, or 2.82 eV per atom (sum over several changes of state).", "Measured on LiI (NaCl structure, Fm-3m): density 4.061 g/cm³ (298 K, X-ray density, X-ray diffraction).", "Measured on LiI (Fm-3m): density 4.061 g/cm³ (single crystal, 298 K).", "Measured on LiI (Fm-3m): density 4.08 g/cm³ (theoretical density).", "Measured on LiI (cubic, Fm-3m): formation enthalpy -271 kJ/mol.", "Measured on LiI (Fm-3m): formation enthalpy -64.8 kcal/mol (single crystal, 298 K).", "Measured on LiI (Fm-3m): formation enthalpy -270.08 kJ/mol (single crystal, 298.15 K, solution calorimetry).", "Measured on LiI (Fm-3m): volume 27.00 Å³/atom (diffraction)."], "structure": {"cell": {"a": 4.195, "c": 6.93}, "sites": [["Li", "2a", 0, 0, 0], ["I", "2c", "1/3", "2/3", 0.25]], "relaxed_in": "r²SCAN+rVV10", "before_relaxation": {"source": "a calculated one from the Materials Project", "space_group": "P6_3/mmc", "cell": {"a": 4.215, "c": 6.959}, "sites": [["Li", "2a", 0, 0, 0], ["I", "2c", "1/3", "2/3", 0.25]]}}, "notes_on_the_results": {"notes": ["Through its 6 I, Li shares faces with 2 Li, edges with 6 Li, and corners with 12 Li (Li–I–Li 132°).", "Another structure of this formula, a measured one (COD 9008669) in space group Fm-3m, lies 2 meV per atom below the crystal, which counts as a tie, and has nearly the same volume.", "The relaxed crystal is itself among the listed phases, one from the Materials Project, and the Materials Project or the COD lists a sample in its space group.", "No moments survive from a start with parallel spins.", "The band gap is indirect, from a point near k = (0.1, 0, 0) to a point near k = (0.5, 0, 0.31). The least direct gap lies at Γ. Here k is in the reciprocal axes of the conventional cell."], "on_the_method": {"known_error": "On compounds with a large volume per atom in our tests, it missed measured formation enthalpies by 0.06 eV per atom and volumes by 1.7% on average. Its competing phases and elements may have used any of our builds. Put on one zero, their energies agreed within 0.13 meV per atom in nine of ten, but about one magnetic run in fifty ended in another state."}}, "run_times": {"relaxation_and_ground_state": ["Our DFT code, r²SCAN+rVV10 single point, 3 runs (4 atoms): from 5 s (75 k-points) to 7 s (486 k-points) on 4 vCPUs (AMD EPYC), summing to 19 s.", "Our DFT code, r²SCAN+rVV10 relaxation (4 atoms, 144 k-points, 5 steps): 8 s on 4 vCPUs (AMD EPYC).", "Our DFT code, r²SCAN+rVV10 single point with band energies, 2 runs (4 atoms, 144 k-points): 6 s (bands at 22 k-points) and 9 s (bands at 66 k-points) on 4 vCPUs (AMD EPYC).", "Our DFT code, r²SCAN+rVV10+SOC single point with band energies (4 atoms, 75 k-points, bands at 11 k-points): 7 s on 4 vCPUs (AMD EPYC).", "Our DFT code, r²SCAN+rVV10+SOC single point with band energies (4 atoms, 75 k-points, with a search for the band edges over many further k-points): 5 s on 16 vCPUs (AMD EPYC).", "Together these used 4.6 vCPU-minutes."]}}